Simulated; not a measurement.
{"formula": "La2Os2Cl", "space_group": "P6_3/mmc", "property": "Bader charges", "method": {"name": "r²SCAN+rVV10, with Bader's analysis of the density", "program": "our DFT code", "known_error": "In our tests on over 100 crystals, our DFT code's and VASP's mean charges of an element differed by 0.01 e in the median, and by about 0.3 e at most, in perchlorates, where our DFT code's match a calculation with all the electrons."}, "notes": ["A Bader charge is not an oxidation state: in a salt it's usually smaller, and in an alloy it also counts how the atoms share the space.", "Our own script averages the atoms' charges, and gives any maximum of the density on a bond between two like atoms of a non-metal or metalloid to those atoms.", "Electrons between the atoms, as in an electride, count as an atom's unless the density has a maximum there.", "The values leave out spin–orbit coupling."], "structure": {"cell": {"a": 4.226, "c": 16.741}, "sites": [["La", "4e", 0, 0, 0.1196], ["Os", "4f", "1/3", "2/3", 0.513], ["Cl", "2c", "1/3", "2/3", 0.25]], "relaxed_in": "r²SCAN+rVV10", "starting_structure": "a calculated one, made by putting other elements into a structure from the Materials Project or the Crystallography Open Database and relaxing it with the learned potential PET-OMat"}, "values": {"mean_charges_e": {"La": 1.53, "Os": -1.09, "Cl": -0.87}, "mean_basin_volumes_Å3": {"La": 23.7, "Os": 24.9, "Cl": 32.2}}, "ground_state": {"method": "r²SCAN+rVV10", "program": "our DFT code", "energy_above_hull_meV_per_atom": 0, "magnetic_order": "none"}, "run_times": {"this_property": ["Our DFT code, r²SCAN+rVV10 single point with Bader charges (10 atoms, 432 k-points): 16 s on 4 vCPUs (AMD EPYC)."]}}